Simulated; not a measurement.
{"formula": "Ag2SnTe2S", "space_group": "Cmc2_1", "property": "self-trapping of a carrier as a small polaron", "of": {"carrier": "electron"}, "method": {"name": "r²SCAN+rVV10 supercell at one k-point, searched from several distortions in PBEsol, with the carrier's self-interaction avoided by taking its energy from an orbital of the distorted, neutral cell and its forces from a run with a twentieth of it, and corrected for the cell's size", "program": "VASP 6.6.1, with our DFT code for the permittivities, and pydefect 0.10.1 for the correction", "known_error": "In 34 cases in oxides and halides, of which only three were free holes, it agreed with measurement on whether a carrier traps itself."}, "notes": ["The values leave out spin–orbit coupling.", "The remaining notes are on the crystal's structure and ground state.", "r²SCAN+rVV10 puts Cu's and Ag's filled d levels too high, so such a compound's gap is typically 0.6 to 1.1 eV too narrow, and can close."], "values": {"trapping_energy_eV": null}, "structure": {"cell": {"a": 13.343, "b": 7.507, "c": 7.085}, "sites": [["Ag", "8b", 0.1448, 0.1743, 0], ["Sn", "4a", 0, 0.3425, 0.4975], ["Te", "8b", 0.1694, 0.1762, 0.6142], ["S", "4a", 0, 0.3503, 0.1368]], "relaxed_in": "r²SCAN+rVV10", "starting_structure": "a calculated one from the Alexandria database"}, "ground_state": {"method": "r²SCAN+rVV10", "program": "our DFT code", "energy_above_hull_meV_per_atom": 72, "magnetic_order": "none"}, "notes_on_the_results": {"notes": ["The supercell has 48 atoms, and its images lie 10.3 Å apart. In that cell, at one mean-value k-point, away from Γ, VASP relaxed three starting distortions with PBEsol, in which none gave a state that counts as trapped, and then the likeliest of them with r²SCAN+rVV10. In r²SCAN+rVV10, at that k-point, the undistorted cell's lowest empty orbital is 35% on Sn, 33% on Te, 19% on S and 12% on Ag, counting only what lies within spheres about the atoms, which would miss much of it if it is s-like. The electron's level is the energy of the lowest empty orbital of the distorted, neutral cell.", "Self-trapping energy: not settled, since the electron keeps mostly to one part of the cell, but no two atoms hold a fifth of its orbital, which is the least that counts as localised here.", "No starting structure that finished left the electron localised."]}, "run_times": {"this_property": ["Our DFT code, r²SCAN single point, 2 runs (12 atoms): 15 s (36 k-points) and 29 s (120 k-points) on 4 vCPUs (AMD EPYC).", "Our DFT code, r²SCAN single point with band energies (12 atoms, 72 k-points, bands at 85 k-points): 23 s on 16 vCPUs (AMD EPYC).", "Our DFT code, r²SCAN single point with band energies, 2 runs (12 atoms, 72 k-points): 23 s (bands at 4 k-points) and 27 s (bands at 12 k-points) on 4 vCPUs (AMD EPYC).", "Our DFT code, r²SCAN DFPT permittivity and Born charges with their ground state (12 atoms, 3×3×3 k-mesh): 4.3 min on 16 vCPUs (AMD EPYC).", "Our DFT code, r²SCAN DFPT Γ-point phonons with their ground state (12 atoms, 3×3×3 k-mesh): 34 min on 16 vCPUs (AMD EPYC).", "pydefect, finite-size charge corrections: 3 s on 4 vCPUs (AMD EPYC)."]}}